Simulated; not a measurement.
{"molecule": "TaCl4(OPh)", "what": "The cross section and rate for the ionisation of tetrachloro(phenoxo)tantalum by electrons, with its polarisability, in the gas", "formula": "C6H5Cl4OTa", "ligands": {"OPh": "phenoxo"}, "about": "Each species is calculated as one molecule in vacuum, in its lowest form found. Molecules are chosen to fill series, and some have never been made.", "series": ["The ions of TaCl4X, in the gas"], "method": {"structure": "The lowest form found of the neutral, a singlet, from starts that the learned potential OrbMol-v2 proposed. It was relaxed in ωB97X-D3(BJ), in PySCF.", "cross_section": "The binary-encounter-Bethe (BEB) model of Kim and Rudd (Phys. Rev. A 50, 3954), a formula with no fitted constant, on the binding and kinetic energies of Hartree–Fock orbitals from PySCF 2.15.1. Those are in def2-TZVP. The level with the largest share (98%) of the orbital that ωB97X-D3(BJ)'s ion lacks is moved to ωB97M-V's vertical ionisation energy, as is any that lies above that, and the others keep Hartree–Fock's energies, which are often too deep. The rates depend strongly on those levels, so they're rougher than the peak. It's the total over all the ions that a collision gives, but leaves out excitation followed by autoionisation. Orbitals of like energies are listed together. Atoms beyond Ne have that basis uncontracted, and SBKJC core potentials, after Huo and Kim (Chem. Phys. Lett. 319, 576). Ionisation from those cores is left out.", "on_G₀W₀'s_levels": "The same sum, on ωB97X-D3(BJ)'s orbitals in that basis, with their binding energies from PySCF's G₀W₀ (density-fitted, by analytic continuation), and with no level moved. Each estimates a band of the photoelectron spectrum, without spin–orbit coupling, though beyond about 20 eV a real band often breaks up into satellites. Levels that DFT puts deeper than 40 eV only keep DFT's energies, and are marked so. A level's make-up is Löwdin's, in the free atoms' orbitals.", "dipole_and_polarisability": "ωB97M-V without its VV10 term, in PySCF, with all electrons in x2c-TZVPPall and diffuse functions. The polarisability is the electronic part alone, from the dipole in small static fields."}, "checks_against_measurements": ["On 1 measured peak cross section of a transition metal's compound, BEB on Hartree–Fock's levels is off by 0.30 Å² (2.0%), but that is too few to judge. BEB on G₀W₀'s levels is off by 9.7%.", "The rates, and the cross sections away from the peak, aren't checked.", "On 23 measured first photoelectron bands of transition metals' compounds (mostly closed shells), G₀W₀ is off by a mean of 0.25 eV (2.6%) and at most 0.7 eV, which passes the limit of 5% that was set beforehand. Their deeper levels aren't checked.", "On 16 measured polarisabilities (of hydrides, halides, three metallocenes and OsO4), ωB97M-V is off by a mean of 0.31 Å³ (3.6%), which passes the limit of 6% that was set beforehand, as do its trends. It had no case like this one, so this counts as unchecked."], "vertical_ionisation_energy_eV": {"ωB97M-V": 8.97, "PBE0-D3(BJ)": 8.89, "r²SCAN-D4": 8.8, "B2GP-PLYP-D3(BJ)": 9.07}, "Hartree–Fock_orbitals_[binding_eV,kinetic_eV,electrons]": [[9.2, 33.0, 2, "moved to the ionisation energy"], [9.7, 28.1, 2], [12.1, 25.2, 4], [13.0, 32.4, 4], [13.1, 24.2, 2], [13.2, 30.3, 2], [13.9, 25.1, 2], [13.9, 28.2, 2], [14.3, 29.5, 4], [14.4, 22.5, 2], [14.7, 33.3, 2], [15.2, 26.3, 4], [15.8, 43.3, 2], [15.9, 24.3, 2], [16.5, 32.3, 2], [17.1, 34.9, 2], [17.4, 45.0, 2], [18.4, 42.2, 2], [18.8, 34.7, 2], [20.4, 41.0, 2], [23.0, 46.9, 2], [23.3, 39.3, 2], [27.9, 44.5, 4], [29.5, 16.3, 4], [30.1, 15.6, 4], [31.6, 41.1, 2], [38.1, 71.9, 2], [53.6, 46.6, 6], [92.7, 36.2, 2], [306.5, 435.9, 12], [561.0, 794.3, 2]], "BEB_cross_section_Å²": {"10 eV": 0.215, "12 eV": 0.871, "15 eV": 3.12, "20 eV": 9.31, "30 eV": 18.4, "50 eV": 26.2, "70 eV": 28.0, "100 eV": 27.4, "200 eV": 21.9, "500 eV": 12.9, "1000 eV": 7.82}, "its_peak": {"eV": 76, "Å²": 28.1}, "BEB_rate_coefficient_for_Maxwellian_electrons_m³_per_s": {"kT = 2 eV": {"value": 5.7e-16, "with_the_methods'_highest_and_lowest_ionisation_energies": [5.6e-16, 6e-16]}, "kT = 3 eV": {"value": 4.8e-15, "with_the_methods'_highest_and_lowest_ionisation_energies": [4.7e-15, 4.9e-15]}, "kT = 5 eV": {"value": 3.3e-14, "with_the_methods'_highest_and_lowest_ionisation_energies": [3.3e-14, 3.4e-14]}, "kT = 10 eV": {"value": 1.8e-13, "with_the_methods'_highest_and_lowest_ionisation_energies": [1.8e-13, 1.8e-13]}}, "on_G₀W₀'s_levels": {"G₀W₀_levels_[binding_eV,kinetic_eV,electrons,make-up]": [[9.1, 36.9, 2, "80% C 2p"], [9.7, 30.2, 2, "98% C 2p"], [11.1, 25.7, 4, "98% Cl 3p"], [11.6, 39.5, 2, "58% Cl 3p, 24% O 2p"], [12.0, 24.0, 2, "99% Cl 3p"], [12.0, 31.3, 4, "73% Cl 3p"], [12.8, 25.2, 2, "73% Cl 3p"], [12.9, 30.1, 4, "52% Cl 3p, 28% C 2p"], [13.1, 25.0, 2, "53% C 2p, 31% Cl 3p"], [13.2, 32.0, 4, "46% Cl 3p, 32% C 2p"], [13.8, 26.7, 4, "72% Cl 3p, 22% Ta 5d"], [13.9, 39.4, 2, "27% Cl 3p, 26% O 2p"], [14.4, 24.5, 2, "79% Cl 3p"], [15.1, 33.1, 2, "70% C 2p, 24% H 1s"], [15.1, 42.3, 2, "52% O 2p, 28% C 2p"], [15.5, 35.6, 2, "58% C 2p, 28% H 1s"], [16.2, 41.9, 2, "70% C 2p"], [17.0, 37.3, 2, "44% C 2p, 27% H 1s"], [18.2, 39.5, 2, "46% C 2p, 22% O 2p"], [20.1, 48.4, 2, "36% C 2p, 23% C 2s"], [20.4, 40.0, 2, "51% C 2p, 28% C 2s"], [23.6, 48.0, 2, "51% C 2s, 27% C 2p"], [24.1, 43.1, 2, "59% C 2s, 28% C 2p"], [24.3, 16.6, 2, "87% Cl 3s"], [24.8, 16.2, 4, "92% Cl 3s"], [25.3, 15.1, 2, "83% Cl 3s"], [26.7, 41.9, 2, "65% C 2s, 21% C 2p"], [31.9, 72.1, 2, "62% O 2s"], [48.2, 46.4, 6, "97% Ta 5p", "DFT's"], [82.7, 36.6, 2, "98% Ta 5s", "DFT's"], [280.5, 435.4, 12, "99% C 1s", "DFT's"], [524.7, 793.7, 2, "100% O 1s", "DFT's"]], "BEB_cross_section_Å²": {"10 eV": 0.17, "12 eV": 1.03, "15 eV": 4.77, "20 eV": 12.4, "30 eV": 22.8, "50 eV": 31.2, "70 eV": 32.8, "100 eV": 31.8, "200 eV": 25.0, "500 eV": 14.6, "1000 eV": 8.79}, "its_peak": {"eV": 72, "Å²": 32.8}, "BEB_rate_coefficient_for_Maxwellian_electrons_m³_per_s": {"kT = 2 eV": 7.5e-16, "kT = 3 eV": 6.5e-15, "kT = 5 eV": 4.4e-14, "kT = 10 eV": 2.3e-13}, "agreement": "Its first level, at 9.12 eV, is 2% above ωB97M-V's vertical ionisation energy. Its peak is 17% above that on Hartree–Fock's levels, and its rate at kT = 3 eV is 34% above theirs."}, "in_ωB97M-V": {"dipole_moment_D": 3.72, "mean_polarisability_Å³": 27.2}, "atoms_in_ωB97X-D3(BJ)_Å": "Ta 0.000 0.000 0.000; Cl -0.182 -0.706 2.212; Cl -1.547 1.631 0.441; Cl -0.666 -2.075 -0.693; Cl 2.223 0.430 0.257; C 0.626 1.432 -3.898; C 0.246 1.826 -5.180; C -1.090 1.736 -5.582; C -2.053 1.254 -4.694; C -1.690 0.855 -3.407; C -0.351 0.950 -3.025; O 0.012 0.564 -1.770; H 1.664 1.492 -3.563; H 1.002 2.205 -5.873; H -1.380 2.045 -6.590; H -3.099 1.183 -5.004; H -2.428 0.474 -2.698", "run_times": ["ωB97X-D3(BJ) relaxations of a neutral species, with its vibrations, and its single points in four functionals and with spin–orbit coupling, and its ions at that structure, its Hartree–Fock orbitals and its dipole in small fields, in PySCF (17 atoms): 2,333 s on 16 vCPUs (Intel Xeon).", "ωB97X-D3(BJ) single points of a neutral and its cation, with the neutral's Hartree–Fock orbitals and G0W0 levels, in PySCF (17 atoms): 958 s on 16 vCPUs (AMD EPYC)."]}